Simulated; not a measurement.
{"formula": "DyCd2", "space_group": "P6/mmm", "property": "electron–phonon coupling and superconductivity", "method": {"name": "Harmonic phonons and their coupling to the electrons by linear response in r²SCAN, without spin–orbit coupling, and then the isotropic Eliashberg equations, with an assumed μ* of 0.13, the conventional value (arXiv:cond-mat/9604124), which we take at the phonons' root mean square energy", "program": "our DFT code", "known_error": "In our tests on 39 superconductors it gave 0.3 to 5.5 times the measured transition temperature, and typically 1.3 times, on 20 its λ was typically 1.5 times the value inferred from experiment, and a few metals that hardly superconduct, or don't, got transitions of up to 12 K, but no crystal in those tests has 4f moments."}, "notes": ["The mesh of phonons stands for a supercell 14 Å wide. The electrons' smearing of 0.4 eV, with which the phonons were calculated, can hide a weak charge-density wave. For the sums over the Fermi surface, the phonons and their coupling were interpolated onto a much denser mesh.", "The 4f moments of Dy, which would break the pairs and could remove any transition, are left out.", "Our own script gets the gap at 0 K, which is Δ and not 2Δ, from the isotropic transition by Mitrović's fit, the coherence length from that gap, and the penetration depth from λ and the plasma energy, as means over directions for a crystal without defects.", "The remaining notes are on the crystal's structure and ground state.", "Dy is calculated as trivalent, with its 4f electrons held in the core, so their moment and levels are left out. Its PAW file is pslibrary's, regenerated with an added f projector that was set by agreement with VASP."], "caution": "Some of these results are doubtful; see the notes after them.", "values": {"electron_phonon_coupling_lambda": 0.66, "lambda_by_the_element_that_moves": {"Dy": 0.2, "Cd": 0.45}, "three_lowest_branches_share_of_lambda_percent": 62, "most_strongly_coupled_share_of_the_zone_that_gives_half_of_lambda_percent": 31, "superconducting_temperature_without_4f_moments_K": 1.6, "superconducting_temperature_at_other_mu_star_without_4f_moments_K": {"0.10": 2.3, "0.16": 1.1}, "superconducting_temperature_anisotropic_without_4f_moments_K": 2.0, "superconducting_temperature_by_mcmillans_formula_without_4f_moments_K": 1.8, "superconducting_temperature_by_allen_and_dynes_formula_without_4f_moments_K": 1.8, "superconducting_gap_without_4f_moments_meV": 0.25, "gap_spread_without_4f_moments_percent": 76, "london_penetration_depth_without_4f_moments_nm": 47, "coherence_length_without_4f_moments_nm": 320, "sommerfeld_coefficient_with_phonon_enhancement_mJ_per_K2_per_mol_of_formula_units": 7.7, "states_of_both_spins_at_fermi_level_per_eV_per_atom": 0.66, "plasma_energy_eV": 5.4, "root_mean_square_fermi_speed_1e6_m_per_s": 0.64, "coupling_weighted_logarithmic_mean_phonon_energy_meV": 7.0, "coupling_weighted_root_mean_square_phonon_energy_meV": 8.5, "lambda_times_mean_square_phonon_energy_meV2": 48, "phonon_energy_below_which_half_of_lambda_lies_meV": 6.3, "highest_phonon_energy_meV": 20}, "structure": {"cell": {"a": 4.897, "c": 3.467}, "sites": [["Dy", "1a", 0, 0, 0], ["Cd", "2d", "1/3", "2/3", 0.5]], "relaxed_in": "r²SCAN", "starting_structure": "a calculated one from the Materials Project"}, "ground_state": {"method": "r²SCAN", "program": "our DFT code", "energy_above_hull_meV_per_atom": 0, "magnetic_order_without_4f_moments": "none"}, "notes_on_the_results": {"notes": ["The anisotropic transition temperature is from equations that let the gap vary over the Fermi surface, and follow the density of states away from the Fermi level. At a quarter of that temperature, the middle 90% of the states at the Fermi level have gaps of 0.18 to 0.39 meV, a spread of 76% of their mean.", "With an eighth of the points on the mesh for the Fermi surface, λ comes out 2% lower, and the transition within 0.1 K. The full mesh's density of states is within 3% of the converged one. The phonons' own mesh wasn't refined. At q = (0.5, 0, 0) and q = (0.5, 0, 0.5) in the reciprocal axes of the cell that is given, where a distortion would double the primitive cell, the phonons are merely interpolated, so an instability there could be missed.", "The remaining notes are on the crystal's structure and ground state.", "An estimate puts this formula's other structure higher. It rests on a stored DFT result in our DFT code's r²SCAN+rVV10, shifted by a fit to the scale of our DFT code's r²SCAN. Only the shift depends on a structure that a learned potential relaxed."]}, "run_times": {"this_property": ["Our DFT code, r²SCAN single point (3 atoms, 175 k-points): 6 s on 4 vCPUs (Intel Xeon Platinum 8259CL).", "Our DFT code, r²SCAN relaxation, 2 runs (3 atoms, 5 steps): 7 s (704 k-points) and 23 s (3,724 k-points) on 4 vCPUs (Intel Xeon 6975P-C).", "Our DFT code, r²SCAN DFPT electron–phonon coupling with its ground state, Boltzmann resistivity and Eliashberg equations (3 atoms, 288 k-points, 36-point q-mesh, 7,776-point fine k- and q-mesh): 2.4 min on 16 vCPUs (AMD EPYC).", "Together these used 41 vCPU-minutes."]}}